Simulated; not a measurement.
{"formula": "MnZrF6", "space_group": "C2/m", "property": "electric field gradients and quadrupole couplings", "method": {"name": "r²SCAN+U+rVV10 (U = 1.7 eV on Mn)", "program": "dft", "known_error": "In our tests on 74 crystals, none a known magnet or with a U, 83 quadrupole couplings lay typically 10% from the measured ones, but small ones can be far off, and in four salts with nearly degenerate d orbitals Fe's Mössbauer splittings were mostly 1.6 to 3 times too large."}, "notes": ["The gradients are for atoms at rest. Vzz is the tensor's principal value of largest size. A coupling is the size of eQVzz/h, for the isotope's tabulated quadrupole moment Q (Stone, IAEA, INDC(NDS)-0833, 2021). A site's number counts its element's sites in the structure's order.", "The gradients are those of the magnetic state, whose order, uneven filling of the orbitals or slight distortion can give a site a gradient or an asymmetry that the structure's symmetry forbids. Where it makes a site's atoms differ, the largest is given. An NQR line leaves out the hyperfine field of that order, which would split it.", "The remaining notes are on the crystal's structure and ground state.", "In our tests on five chlorides and bromides, the gap in r²SCAN with a U was up to 1.5 eV too narrow. We have tested no fluoride, whose gap may be several eV too narrow.", "r²SCAN+U+rVV10 can choose the wrong magnetic order, or give one to a crystal that really has none."], "caution": "Some of these results are doubtful; see the notes after them.", "structure": {"cell": {"a": 5.243, "b": 8.189, "c": 5.242, "beta": 101.89}, "sites": [["Mn", "2a", 0, 0, 0], ["Zr", "2d", 0, 0.5, 0.5], ["F", "4i", 0.2511, 0, 0.7445], ["F", "8j", 0.2351, 0.3425, 0.7378]], "relaxed_in": "r²SCAN+U+rVV10 (U = 1.7 eV on Mn)", "starting_structure": "a calculated one from the Alexandria database"}, "values": {"sites": {"Mn": {"Vzz_1e21_V_per_m2": 4.02, "asymmetry": 0.31, "Vzz_axis": "along b", "isotope": "55Mn", "quadrupole_coupling_size_MHz": 32.1, "highest_NQR_line_MHz": 9.46}, "Zr": {"Vzz_1e21_V_per_m2": 9.11, "asymmetry": 0.84, "isotope": "91Zr", "quadrupole_coupling_size_MHz": 38.8, "highest_NQR_line_MHz": 10.5}, "F1": {"Vzz_1e21_V_per_m2": 6.74, "asymmetry": 0.13}, "F2": {"Vzz_1e21_V_per_m2": 3.44, "asymmetry": 0.77}}}, "ground_state": {"method": "r²SCAN+U+rVV10", "program": "dft", "energy_above_hull_meV_per_atom": 98, "magnetic_order": "ferromagnetic", "kind_of_order_is_decided_in_this_method": false}, "notes_on_the_results": {"notes": ["By Löwdin's projections, Mn's d orbitals hold 5.17 electrons, and dxy + dx²−y² − (dxz + dyz)/2 − dz² is +0.03, with z along the axis of Vzz. These counts move charge from anions to cations, so they compare only between sites with like neighbours, and to about 0.03 electron. A positive imbalance makes Vzz more positive, but uneven p orbitals, which aren't counted, often outweigh it.", "Where the asymmetry is near 1, Vzz's sign and axis say little.", "The remaining notes are on the crystal's structure and ground state.", "Another structure of this formula, one from our own calculations in space group C2/m too but with its atoms arranged differently, lies 97 meV per atom below the crystal.", "The magnetic order is undecided, since the lowest states are too close to rank with confidence.", "The gap depends on the order: in r²SCAN+U+rVV10 and on the same k-points, another state, with opposed spins and no net moment, has a gap that is 0.24 eV wider."]}, "run_times": {"this_property": ["r²SCAN+U+rVV10 single point with electric field gradients (8 atoms, 392 k-points, spin-polarised): 8 s on 16 vCPUs (AMD EPYC).", "r²SCAN+U+rVV10 single point (8 atoms, 392 k-points, spin-polarised): 22 s on 16 vCPUs (Intel Xeon).", "Together these used 8.0 vCPU-minutes."]}}